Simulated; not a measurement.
{"formula": "Ca2Cu3Zn", "space_group": "Fmmm", "property": "optical response and colour of a metal", "method": {"name": "r²SCAN", "program": "dft", "known_error": "In our tests on 21 metals, its reflectance near 633 nm missed the measured one by 4 percentage points in the median, but by 19 to 28 in copper, TiN and AuAl₂, and in an earlier test by 38 in VN."}, "notes": ["The spectrum is that of independent particles, without local fields or spin–orbit coupling. The free electrons' damping isn't calculated, but taken as 0.1 eV. The transitions between bands are smeared by 0.1 eV, and their lifetimes, which would smooth peaks and dips, are left out.", "r²SCAN puts the filled d bands of Cu too high, so any transitions from them begin too low, in a true metal by some tenths of an eV.", "The lowest plasmon is taken as the first energy at which ε₁ rises through zero with an ε₂ under 2, or under 5 if that zero is sharp. The strongest peak of energy loss can lie far higher."], "structure": {"cell": {"a": 7.88, "b": 8.405, "c": 14.506}, "sites": [["Ca", "8f", 0.25, 0.25, 0.25], ["Ca", "8g", 0.2472, 0, 0], ["Cu", "8i", 0, 0, 0.1651], ["Cu", "16m", 0, 0.2483, 0.0829], ["Zn", "8i", 0, 0, 0.3333]], "relaxed_in": "r²SCAN", "starting_structure": "a calculated one from the Alexandria database"}, "values": {"unscreened_plasma_energy_of_free_electrons_eV": 5.89, "least_unscreened_plasma_energy_over_polarisations_eV": 5.18, "polarisation_of_plasmon_and_onset": "along c", "lowest_plasmon_eV": 7.73, "interband_onset_eV": null, "reflectance_percent": {"450 nm": 56, "550 nm": 65, "633 nm": 65, "650 nm": 65}, "permittivity_at_633_nm": {"ε1": -11, "ε2": 7.7}, "interband_ε2": {"0.5 eV": 33, "0.75 eV": 10, "1 eV": 5.7, "1.25 eV": 21, "1.5 eV": 16, "2 eV": 7.0, "3 eV": 6.4, "5 eV": 2.9}, "plasmonic_quality_−ε1/ε2_at_633_nm": 1.4, "colour_CIELAB": {"L*": 84, "a*": -1, "b*": 6, "C*": 7}, "sunlight_absorbed_by_an_opaque_piece_percent": 28, "daylight_through_a_10_nm_film_percent": 40, "width_of_hyperbolic_range_eV": 0.0, "absorption_of_a_small_sphere_in_water_um2_per_um3": {"400 to 700 nm": 26, "700 to 1350 nm": 8.3}, "mean_interband_ε2_from_800_to_2500_nm": 15}, "ground_state": {"method": "r²SCAN", "program": "dft", "energy_above_hull_meV_per_atom": 46, "magnetic_order": "none"}, "notes_on_the_results": {"notes": ["A reflectance is a flat surface's at normal incidence, and the colour is that of its mirror reflection in daylight. They and ε are means over polarisations. The film is free-standing, and the sunlight is AM1.5G. The sphere is far smaller than the wavelength, and a value for a range is a mean over photon energy.", "The crystal is so anisotropic that the film is calculated from the whole tensor of ε, and not from its mean. The film's value is the daylight that passes through flat grains which are much wider than the wavelength, averaged over all their orientations, for unpolarised light that falls face on. A single crystal 10 nm thick would pass 37 to 43%, depending on its orientation. A film whose grains are far smaller than its thickness would pass 41%, by Bruggeman's effective medium. We haven't tested either model of the grains against a measured film, and grains of a size between them can give a value outside both.", "The free electrons' plasma energy is 5.89 eV (5.2 along a, 6.1 along b and 6.3 along c). The plasmon is given for light polarised along c, where the crystal conducts best. With the transitions between bands, the lowest plasmon lies at 7.73 eV, where that polarisation's ε₁ rises through zero and ε₂, with the free electrons' part, is 1.7. By axis, the lowest plasmons are: 1.72 eV along a, none under 8 eV along b and 7.73 eV along c.", "Up to 8 eV, the mean ε₂ of the transitions between bands has a local peak of 25 at 1.4 eV. For light polarised along c, the ε₂ of the transitions between bands is already over 1 at 0.3 eV, the lowest energy that is looked at, so no onset is given. A clear window, in which it stays under 1 just above the plasmon, is looked for only where the plasmon lies under 5 eV.", "At 633 nm, by axis, ε is 2.9 + 6.8i along a, −17 + 8.1i along b and −17 + 8.1i along c. Depending on the polarisation, it reflects 30% along a, 83% along b and 83% along c, a contrast of 53 points.", "Between 0.5 and 5 eV, a small sphere of it in water absorbs with its most prominent peak at 4.70 eV, where its cross-section for each volume is 141 μm² per μm³ and ε is −2.4 + 2.4i for the polarisation that absorbs most. The sphere's plasmon needs ε₁ near −3.5 and a small ε₂.", "From 1.72 eV to 2.54 eV, ε₁ is negative for one polarisation and positive for another, and that is the widest of several such stretches. But to count as hyperbolic it has to be larger in size than ε₂ in both, and no such range is 0.05 eV wide. Within that stretch it comes nearest at 1.84 eV, where ε is 2.3 + 5.2i along a, −20 + 10i along b and −20 + 10i along c."]}, "run_times": {"this_property": ["r²SCAN single point with independent-particle optics (12 atoms, 256 k-points, 180 bands, k·p interpolation between the k-points): 4.4 min on 4 vCPUs (Intel Xeon)."]}}